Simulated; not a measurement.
{"formula": "V2WOs", "space_group": "Fm-3m", "property": "Bader charges", "method": {"name": "r²SCAN, with Bader's analysis of the density", "program": "our DFT code", "known_error": "In our tests on over 100 crystals, our DFT code's and VASP's mean charges of an element differed by 0.01 e in the median, and by about 0.3 e at most, in perchlorates, where our DFT code's match a calculation with all the electrons."}, "notes": ["A Bader charge is not an oxidation state: in a salt it's usually smaller, and in an alloy it also counts how the atoms share the space.", "Our own script averages the atoms' charges, and gives any maximum of the density on a bond between two like atoms of a non-metal or metalloid to those atoms.", "Electrons between the atoms, as in an electride, count as an atom's unless the density has a maximum there.", "The values leave out spin–orbit coupling."], "structure": {"cell": {"a": 6.062}, "sites": [["V", "8c", 0.25, 0.25, 0.25], ["W", "4a", 0, 0, 0], ["Os", "4b", 0.5, 0.5, 0.5]], "relaxed_in": "r²SCAN", "starting_structure": "a calculated one from the Materials Project"}, "values": {"mean_charges_e": {"V": 1.03, "W": -0.34, "Os": -1.72}, "mean_basin_volumes_Å3": {"V": 9.2, "W": 17.0, "Os": 20.3}}, "ground_state": {"method": "r²SCAN", "program": "our DFT code", "energy_above_hull_meV_per_atom": 20, "magnetic_order": "none"}, "notes_on_the_results": {"notes": ["The remaining notes are on the crystal's structure and ground state.", "Spin–orbit coupling takes the ground state's density of states at the Fermi level from 0.46 to 0.36 per eV per atom."]}, "run_times": {"this_property": ["Our DFT code, r²SCAN single point with Bader charges (4 atoms, 16×16×16 k-mesh): 6 s on 4 vCPUs (AMD EPYC)."]}}